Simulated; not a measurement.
{"formula": "LaRu2SiP", "space_group": "I4mm", "property": "relaxed structure and formation energy", "method": {"name": "r²SCAN", "program": "dft", "known_error": "On compounds other than oxides and halides in our tests, it missed measured formation enthalpies by 0.06 eV per atom and volumes by 1.6% on average. Its competing phases and elements may have used any of our builds. Put on one zero, their energies agreed within 0.13 meV per atom in nine of ten, but about one magnetic run in fifty ended in another state."}, "notes": ["A learned potential took the relaxation's first steps, and DFT finished it. No distortion of lower symmetry was looked for, except any that an order of spins or orbitals brings, so the crystal may be unstable against one.", "The hull is built from a list of measured and predicted phases of these elements, in the same method. Most of those were relaxed by a learned potential and then loosely by DFT, which in a few left the potential's cell as it was.", "In our tests the cohesive energies of 22 transition metals missed by 0.4 eV per atom on average, and a compound carries its elements' errors in proportion.", "The states at the Fermi level are averaged over about 0.1 eV.", "Our list of phases has no other structure of this formula, so none was compared."], "values": {"formation_energy_eV_per_atom": -1.077, "energy_above_hull_meV_per_atom": 0, "cohesive_energy_eV_per_atom": 5.99, "band_gap_eV": 0.0, "states_at_fermi_level_per_eV_per_atom": 0.46, "unenhanced_sommerfeld_coefficient_mJ_per_K2_per_mol_of_atoms": 1.08, "density_g_per_cm3": 7.61, "volume_Å3_per_atom": 17.47, "magnetic_order": "none", "dimensions_of_bonding": 3, "is_polar": true, "nearest_neighbours_Å": {"Ru–P": 2.34, "Ru–Si": 2.37, "La–Ru": 3.23}, "neighbours": {"La": "8 Ru (4 at 3.23 and 4 at 3.32 Å), 4 P at 3.25 Å and 4 Si at 3.27 Å [1 more Si at 3.63 Å]", "Ru": "2 P at 2.34 Å, 2 Si at 2.37 Å, 4 Ru at 2.93 Å and 4 La (2 at 3.23 and 2 at 3.32 Å)", "Si": "4 Ru at 2.37 Å, 1 P at 2.83 Å and 4 La at 3.27 Å [1 more La at 3.63 Å]", "P": "4 Ru at 2.34 Å, 1 Si at 2.83 Å and 4 La at 3.25 Å"}, "lowest_mixture_of_other_formulas": [{"formula": "LaRu2P2", "space_group": "I4/mmm", "share_of_atoms": 0.5, "formation_energy_eV_per_atom": -1.155, "structure_is_from": "the Materials Project"}, {"formula": "LaRu2Si2", "space_group": "I4/mmm", "share_of_atoms": 0.5, "formation_energy_eV_per_atom": -0.944, "structure_is_from": "the Materials Project"}], "energy_above_that_mixture_meV_per_atom": -27}, "structure": {"cell": {"a": 4.149, "c": 10.145}, "sites": [["La", "2a", 0, 0, 0], ["Ru", "4b", 0, 0.5, 0.2443], ["Si", "2a", 0, 0, 0.3578], ["P", "2a", 0, 0, 0.6372]], "relaxed_in": "r²SCAN", "before_relaxation": {"source": "a calculated one from the Open Quantum Materials Database", "space_group": "I4mm", "cell": {"a": 4.171, "c": 10.051}, "sites": [["La", "2a", 0, 0, 0], ["Ru", "4b", 0, 0.5, 0.2445], ["Si", "2a", 0, 0, 0.3622], ["P", "2a", 0, 0, 0.6337]]}}, "notes_on_the_results": {"notes": ["Through its 4 P, La shares edges with 4 La, and corners with 4 La (La–P–La 129°). That count leaves out Ru and Si.", "The formation energy is relative to double hcp La, hcp Ru, diamond Si and black P (measured enthalpies usually start from red P or else from white P, which lies higher).", "The relaxed crystal is itself among the listed phases, one from OQMD.", "No lower state came from starting with parallel spins."]}, "run_times": {"relaxation_and_ground_state": ["The learned potential PET-MAD, first guess at the structure, which DFT may not use (5 atoms): 11 s on 4 vCPUs (AMD EPYC).", "r²SCAN single point, 5 runs (5 atoms): from 8 s (400 k-points, light settings) to 14 s (972 k-points) on 4 vCPUs (AMD EPYC), summing to 58 s.", "r²SCAN relaxation (5 atoms, 512 k-points, 6 steps): 20 s on 4 vCPUs (AMD EPYC).", "r²SCAN single point with band energies (5 atoms, 512 k-points, bands at 210 k-points): 23 s on 4 vCPUs (AMD EPYC).", "Together these used 7.5 vCPU-minutes."]}}